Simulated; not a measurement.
{"material": "amorphous Si₇₁N₂₃C₆ at 2.488 g/cm³", "family": "covalent amorphous films", "design": {"base": "Si", "second": "N", "second_percent": 23, "third": "C", "third_percent": 6, "fourth": null, "fourth_percent": 0, "packing": 97}, "nominal_atomic_percent": {"C": 6.0, "N": 23.0, "Si": 71.0}, "method": "One cell of this glass, which learned potentials quenched from the melt and DFT then relaxed. One cell's values scatter about the glass's. Springs hindered gas molecules from forming while it was hot, and where there is Si they also hinder any O from bonding to C or H. The density is an input. So fast a quench leaves far more dangling bonds than a real film has, and the composition may really crystallise or unmix. VASP then calculated the cells in r²SCAN+rVV10 at one k-point, without spin. A cell counts as relaxed if no force is over 0.15 eV/Å. A learned potential proposes how the ions follow a strain or a field, and directions in which it slides are pinned. That can leave one cell's modulus a fifth too high. The moduli are Voigt's averages, an upper bound. Neighbours are counted within 0.4 Å of the sum of their covalent radii but not across four-membered rings, and their means are over the atoms other than hydrogen. The mean bond length averages each kind of bond's median, and leaves out bonds to hydrogen. The formation energy is from the elements' crystals and molecules, whose runs had their own cutoff and k-meshes, with no correction. The electrons' responses are plain r²SCAN's. The spectrum is of independent electrons on a finer mesh, with the empty bands raised by HSE06's shift. The index is at 633 nm, from ε∞ in a finite field, with that spectrum's dispersion. A defect's absorption can pull a cell's index below √ε∞.", "check_against_measurements": {"summary": "Against measurements on deposited films, at their measured densities, this method's mean error, and its root-mean-square error in a change, were: Young's modulus 15% high and 31% (9 cases, and 4 with no value); index 31% high and 76% (10 cases, and 7 with no value); dielectric constant κ 4% low and 23% (13 cases, and 1 with no value). Over amorphous materials of all sorts, they were 1% high and 2% for 50 bond lengths, and 1% high and 13% for 53 coordination numbers. The index did no better than predicting no change. No formation energy or thermal conductivity was compared.", "properties": {"Young's modulus": {"bar": "missed, with an error in a change of 31%, against a bar of 22% and 143% for predicting no change", "least_change_taken_as_resolved": "37%"}, "dielectric constant κ": {"bar": "missed, with an error in a change of 23%, against a bar of 15% and 40% for predicting no change", "least_change_taken_as_resolved": "27%"}, "mean bond length": {"bar": "missed, with an error in a change of 2.7% among films, against a bar of 2% and 22% for predicting no change", "least_change_taken_as_resolved": "4%"}, "mean coordination number": {"bar": "missed, with an error in a change of 13% (15% among films), against a bar of 10% and 69% for predicting no change", "least_change_taken_as_resolved": "17%"}}, "failed": {"refractive index": "an error in a change of 76%, against a bar of 3.5% and 18% for predicting no change"}}, "atoms_in_the_cell": {"C": 6, "N": 24, "Si": 73}, "density_g_per_cm3": 2.488, "youngs_modulus_gpa": 148.51, "mean_coordination": 3.67, "mean_bond_length_angstrom": 2.089, "formation_energy_ev_per_atom": -0.227, "pressure_gpa": -2.873, "bulk_modulus_gpa": 91.308, "shear_modulus_gpa": 60.423, "failures": [], "structure_from_the_learned_potential": {"cubic_cell_side_angstrom": 11.795, "positions_angstrom": {"C": [[10.076, 4.529, 4.111], [8.516, 7.393, 9.759], [9.547, 1.813, 6.186], [3.71, 4.111, 8.8], [9.304, 3.089, 6.589], [4.471, 3.669, 10.032]], "N": [[7.715, 4.489, 9.936], [10.365, 5.157, 9.117], [9.965, 2.732, 10.42], [6.211, 3.329, 7.751], [7.045, 2.358, 10.835], [2.321, 5.269, 10.828], [8.158, 6.491, 4.939], [1.254, 5.73, 8.049], [7.189, 3.864, 5.116], [7.118, 0.695, 7.187], [8.926, 8.237, 7.108], [11.445, 4.897, 11.624], [10.575, 6.008, 6.566], [7.665, 1.037, 4.327], [11.599, 0.713, 8.971], [4.814, 0.669, 8.104], [9.985, 10.142, 9.027], [8.024, 5.524, 7.466], [6.312, 9.857, 7.082], [5.228, 1.846, 5.437], [0.816, 3.362, 9.499], [8.742, 10.674, 5.765], [8.802, 4.194, 0.745], [11.325, 7.813, 8.679]], "Si": [[4.71, 4.582, 7.42], [3.445, 5.134, 5.494], [0.445, 0.952, 0.387], [10.766, 5.938, 2.993], [1.296, 5.673, 2.517], [0.572, 10.213, 6.426], [3.841, 10.812, 0.584], [3.533, 5.966, 3.291], [11.12, 1.586, 5.208], [11.572, 10.779, 8.571], [1.322, 10.787, 2.848], [2.098, 6.661, 6.748], [8.466, 3.347, 11.053], [6.528, 2.379, 4.364], [10.875, 8.196, 3.615], [10.053, 5.47, 0.742], [8.246, 0.522, 5.919], [5.959, 2.991, 2.159], [5.722, 1.695, 7.075], [11.128, 3.992, 10.158], [10.632, 4.368, 5.931], [5.555, 8.272, 7.457], [8.218, 4.931, 4.117], [10.154, 1.346, 1.728], [7.532, 10.227, 1.866], [7.499, 4.718, 1.849], [0.942, 8.795, 9.325], [1.105, 5.819, 0.146], [10.756, 2.911, 3.328], [8.895, 7.396, 11.662], [4.007, 5.075, 11.299], [6.199, 11.284, 8.063], [9.502, 9.601, 0.605], [11.378, 6.178, 8.123], [6.084, 11.139, 0.297], [10.639, 1.099, 10.446], [8.653, 5.626, 9.09], [7.668, 3.957, 6.811], [1.189, 8.172, 11.681], [8.518, 0.166, 3.026], [7.799, 9.337, 6.291], [0.819, 8.125, 5.306], [6.339, 3.462, 9.659], [9.664, 10.291, 4.286], [3.117, 8.596, 7.735], [3.453, 8.502, 0.545], [4.025, 8.195, 2.812], [1.213, 3.404, 2.928], [6.923, 10.424, 10.091], [6.898, 6.86, 1.089], [5.183, 7.155, 11.283], [3.684, 1.074, 4.896], [9.234, 10.923, 10.422], [6.681, 8.057, 9.61], [3.175, 0.4, 2.485], [3.072, 0.367, 8.391], [3.869, 2.096, 11.084], [1.997, 4.652, 9.218], [5.992, 1.629, 0.229], [11.686, 11.318, 4.562], [1.01, 1.918, 8.456], [6.357, 8.369, 2.809], [2.567, 9.34, 4.281], [4.022, 4.219, 1.753], [8.948, 6.625, 6.465], [6.874, 7.709, 4.983], [2.401, 2.293, 1.253], [2.57, 0.132, 10.723], [2.415, 3.09, 4.913], [9.697, 8.468, 8.672], [11.686, 9.294, 1.608], [2.85, 10.705, 6.35], [0.683, 2.961, 6.378]]}}, "structure_relaxed_by_dft": {"cubic_cell_side_angstrom": 11.795, "positions_angstrom": {"C": [[10.083, 4.543, 4.092], [8.512, 7.403, 9.763], [9.554, 1.802, 6.237], [3.732, 4.106, 8.804], [9.309, 3.083, 6.646], [4.5, 3.658, 10.04]], "N": [[7.737, 4.469, 9.93], [10.368, 5.175, 9.12], [9.988, 2.737, 10.397], [6.206, 3.343, 7.743], [7.067, 2.341, 10.844], [2.351, 5.26, 10.837], [8.142, 6.509, 4.943], [1.26, 5.73, 8.056], [7.208, 3.879, 5.111], [7.104, 0.705, 7.222], [8.93, 8.244, 7.116], [11.466, 4.898, 11.618], [10.575, 6.011, 6.567], [7.646, 1.035, 4.395], [11.58, 0.715, 8.962], [4.791, 0.682, 8.135], [9.976, 10.153, 9.022], [8.021, 5.536, 7.466], [6.31, 9.88, 7.089], [5.22, 1.874, 5.455], [0.825, 3.357, 9.491], [8.756, 10.68, 5.779], [8.826, 4.214, 0.736], [11.333, 7.823, 8.68]], "Si": [[4.644, 4.377, 7.332], [3.391, 5.101, 5.466], [0.553, 0.886, 0.377], [10.802, 5.955, 2.995], [1.324, 5.653, 2.495], [0.597, 10.215, 6.417], [3.813, 10.783, 0.59], [3.551, 5.955, 3.275], [11.074, 1.604, 5.174], [11.569, 10.787, 8.55], [1.286, 10.819, 2.815], [2.09, 6.659, 6.74], [8.493, 3.327, 11.059], [6.537, 2.389, 4.383], [10.872, 8.218, 3.631], [10.082, 5.486, 0.731], [8.258, 0.529, 5.976], [6.014, 2.975, 2.16], [5.711, 1.692, 7.093], [11.139, 4.003, 10.146], [10.62, 4.357, 5.936], [5.539, 8.3, 7.469], [8.227, 4.95, 4.106], [9.933, 1.399, 1.631], [7.527, 10.226, 1.912], [7.516, 4.722, 1.835], [0.943, 8.815, 9.33], [1.126, 5.829, 0.138], [10.703, 2.895, 3.289], [8.9, 7.409, 11.667], [4.035, 5.061, 11.307], [6.19, 11.3, 8.094], [9.491, 9.617, 0.615], [11.383, 6.186, 8.122], [6.058, 11.093, 0.321], [10.653, 1.1, 10.482], [8.653, 5.631, 9.094], [7.691, 3.961, 6.815], [1.179, 8.165, 11.667], [8.467, 0.206, 3.056], [7.808, 9.354, 6.315], [0.824, 8.127, 5.293], [6.356, 3.453, 9.676], [9.67, 10.32, 4.273], [3.085, 8.631, 7.693], [3.451, 8.468, 0.529], [3.998, 8.188, 2.79], [1.162, 3.384, 2.87], [6.92, 10.434, 10.107], [6.896, 6.868, 1.09], [5.194, 7.143, 11.268], [3.689, 1.045, 4.916], [9.229, 10.925, 10.423], [6.68, 8.063, 9.609], [3.186, 0.377, 2.499], [3.038, 0.347, 8.375], [3.893, 2.095, 11.108], [2.014, 4.649, 9.227], [6.01, 1.603, 0.24], [11.69, 11.333, 4.569], [1.005, 1.905, 8.451], [6.332, 8.373, 2.814], [2.563, 9.359, 4.242], [4.067, 4.197, 1.759], [8.952, 6.638, 6.469], [6.861, 7.725, 5.006], [2.51, 2.313, 1.292], [2.593, 0.14, 10.728], [2.358, 3.061, 4.872], [9.703, 8.477, 8.68], [11.679, 9.289, 1.59], [2.86, 10.72, 6.334], [0.661, 2.956, 6.367]]}}, "run_times": ["melt and quenches on learned NEPs in LAMMPS, and an anneal on PET-MAD-S 1.6, 6 runs (97 to 103 atoms): 2,375 to 4,471 s each on 4 vCPUs (AMD EPYC, Intel Xeon).", "r²SCAN+rVV10 relaxation in VASP, 6 runs (97 to 103 atoms): 594 to 1,537 s each on 16 vCPUs (AMD EPYC, Intel Xeon).", "r²SCAN response to a field in VASP, 4 runs (97 to 103 atoms): 884 to 2,926 s each on 16 vCPUs (AMD EPYC, Intel Xeon).", "r²SCAN+rVV10 force constants in VASP, 4 runs (97 to 103 atoms): 679 to 870 s each on 16 vCPUs (AMD EPYC, Intel Xeon).", "r²SCAN+rVV10 elastic constants in VASP, 6 runs (97 to 103 atoms): 878 to 1,336 s each on 16 vCPUs (AMD EPYC, Intel Xeon).", "HSE06 levels in VASP, 4 runs (97 to 103 atoms): 110 to 133 s each on 16 vCPUs (AMD EPYC, Intel Xeon).", "r²SCAN optical spectrum in VASP, 4 runs (97 to 103 atoms): 498 to 613 s each on 16 vCPUs (AMD EPYC)."]}